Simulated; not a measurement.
{"formula": "GdBr2Cl", "space_group": "C2/m", "property": "band gap", "method": {"name": "HSE06, without phonons or spin–orbit coupling", "program": "dft", "known_error": "In our tests on ten ionic halides to which it gave 4 to 6 eV, HSE06 was 1.1 to 2.6 eV narrower than the measured band gap."}, "notes": ["HSE06 with spin–orbit coupling isn't set up here for magnets.", "Coordinates of k are in the reciprocal axes of the conventional cell.", "The remaining notes are on the crystal's structure and ground state.", "r²SCAN+rVV10 can choose the wrong magnetic order, or give one to a crystal that really has none."], "structure": {"cell": {"a": 7.221, "b": 12.088, "c": 6.701, "beta": 110.44}, "sites": [["Gd", "4g", 0, 0.1653, 0], ["Br", "8j", 0.2436, 0.1713, 0.7493], ["Cl", "4i", 0.2083, 0, 0.2401]], "relaxed_in": "r²SCAN+rVV10", "starting_structure": "a calculated one from the Open Quantum Materials Database"}, "values": {"band_gap_eV": 5.0, "gap_type": "indirect", "valence_top_at": "zone-boundary point k = (0, 1, 0)", "conduction_bottom_at": "zone-boundary point k = (0.5, 0.5, −0.5)", "least_direct_gap_eV": 5.06, "least_direct_gap_at": "zone-boundary point k = (0, 1, 0)", "band_gap_with_spin_orbit_eV": null}, "ground_state": {"method": "r²SCAN+rVV10", "program": "dft", "energy_above_hull_meV_per_atom": 44, "band_gap_eV": 3.52, "magnetic_order": "antiferromagnetic"}, "run_times": {"this_property": ["HSE06 single point with band energies (8 atoms, 3×3×3 k-mesh, bands at 5 k-points, spin-polarised): 71 s on 16 vCPUs (Intel Xeon)."]}}